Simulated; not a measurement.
{"formula": "Ba2AgCuS2F2", "space_group": "P-4m2", "property": "spin–orbit splittings at the band edges", "method": {"name": "r²SCAN with spin–orbit coupling", "program": "dft", "known_error": "In our tests on 11 semiconductors with no atom heavier than tellurium, r²SCAN's split-off energies were typically 5% under the measured ones (in Carrier and Wei, arXiv:cond-mat/0403409), while its gaps are usually too narrow, and its spin splittings have had only one test against measurement (Sakano et al., arXiv:1205.3005)."}, "notes": ["The bands, and so the gap, were made self-consistent with spin–orbit coupling, with no atom moved.", "The remaining notes are on the crystal's structure and ground state.", "r²SCAN puts Cu's and Ag's filled d levels too high, so such a compound's gap is typically 0.6 to 1.1 eV too narrow, and can close."], "structure": {"cell": {"a": 4.184, "c": 9.2}, "sites": [["Ag", "1a", 0, 0, 0], ["Ba", "2g", 0, 0.5, 0.3279], ["Cu", "1b", 0.5, 0.5, 0], ["S", "2g", 0, 0.5, 0.8383], ["F", "1c", 0.5, 0.5, 0.5], ["F", "1d", 0, 0, 0.5]], "relaxed_in": "r²SCAN", "starting_structure": "a calculated one from the Open Quantum Materials Database"}, "values": {"r²SCAN_gap_without_the_coupling_eV": 1.92, "r²SCAN_gap_with_the_coupling_eV": 1.9, "valence_top_at": "Γ", "conduction_bottom_at": "Γ", "valence_spin_splitting_meV": 0, "valence_spin_splitting_coefficient_α_eV_Å": "under 0.05", "conduction_spin_splitting_meV": 0, "conduction_spin_splitting_coefficient_α_eV_Å": "under 0.05"}, "ground_state": {"method": "r²SCAN", "program": "dft", "energy_above_hull_meV_per_atom": 32, "magnetic_order": "none"}, "notes_on_the_results": {"notes": ["Without the coupling, neither edge is a threefold level that lies clear of the other bands, so no split-off energy is given.", "Spins at the valence edge: the band's two branches lie within 1 meV of each other. Near Γ they have no splitting that is linear in k, or one with a coefficient under 0.05 eV Å. The fit gives about 0.016, which is too small to be resolved here.", "Spins at the conduction edge: the band's two branches lie within 1 meV of each other. Near Γ they have no splitting that is linear in k, or one with a coefficient under 0.05 eV Å."]}, "run_times": {"this_property": ["r²SCAN+SOC single point with band energies (8 atoms, 64 k-points, with a search for the band edges over many further k-points): 22 s on 16 vCPUs (AMD EPYC)."]}}